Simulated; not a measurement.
{"formula": "NbAu2", "space_group": "P6/mmm", "property": "phonon-limited electrical resistivity", "method": {"name": "An attempt at harmonic phonons and their coupling to the electrons by linear response in r²SCAN, without spin–orbit coupling, and then at the Boltzmann equation, whose result our own script scales to the converged plasma energy", "program": "dft", "known_error": "In our tests, several metals that have been made had an imaginary phonon in PBEsol, and of the 48 that didn't, three had one in r²SCAN."}, "notes": ["The DFT code relaxed the crystal again in r²SCAN, where its volume is the same. Linear response gave its harmonic phonons and their coupling to the electrons, on a mesh that stands for a supercell 14 Å wide. The electrons' smearing of 0.4 eV, with which the phonons were calculated, can hide a weak charge-density wave. For the sums over the Fermi surface, the phonons and their coupling were interpolated onto a much denser mesh.", "Spin–orbit coupling is left out, which may matter with Au."], "caution": "Some of these results are doubtful; see the notes after them.", "values": {"resistivity_300K_microohm_cm": null}, "structure": {"cell": {"a": 4.662, "c": 2.743}, "sites": [["Nb", "1a", 0, 0, 0], ["Au", "2d", "1/3", "2/3", 0.5]], "relaxed_in": "r²SCAN", "starting_structure": "a measured one from the Crystallography Open Database"}, "ground_state": {"method": "r²SCAN", "program": "dft", "energy_above_hull_meV_per_atom": 0, "magnetic_order": "none"}, "notes_on_the_results": {"notes": ["No value is given. In r²SCAN it has an imaginary harmonic phonon, of 9.5i meV at q = (0.5, 0, 0.5) in the reciprocal axes of the cell that is given. The crystal may distort, or be held by its atoms' own motion, or the functional may be wrong. In that phonon, Nb has 100% of the atoms' mean square displacement. That displacement is 100% along c. Of the mean square motion between Nb and its nearest neighbours (Nb), nearly all is along the bonds. There were 2 runs, in which the phonons' mesh, the k-points and the Fermi surface's mesh stood for supercells of the following widths. At 14, 27 and 82 Å, the softest phonons depended much on their interpolation, and λ was 0.31. At 16, 33 and 99 Å, a calculated phonon was imaginary, at 9.5i meV. The last run that gave numbers is the one at 14, 27 and 82 Å.", "The run's numbers follow all the same. They may be far off.", "By the Boltzmann equation, phonons give a perfect crystal 21.0 μΩ cm at 300 K, as the inverse of its mean conductivity. It is 27.7 in the plane of a and b, and 14.2 along c.", "Carriers, in r²SCAN: a plasma energy of 4.67 eV, 0.28 states per eV per atom at the Fermi level, and a root mean square speed of 0.72 × 10⁶ m/s. The plasma energy is a root mean square over directions. It is 3.03 in the plane of a and b, and 6.86 along c.", "Scattering: λ = 0.31, and λ_tr = 0.47 with each collision counted by how much it turns the current. Half of λ_tr comes from phonons under 13.4 meV. The lifetime, by Drude's formula, is 10.7 fs.", "In μΩ cm, the resistivity is 1207 λ_tr over the square of the plasma energy in eV, times 0.97 for how fully 300 K excites the phonons, and times 0.83 for the rest: the current favours the states that scatter least, and the bands change within kT of the Fermi level. With only the temperature and the phonons' excitation changed, as in Ziman's formula, it rises by 0.352% per K at 300 K, and falls to 3.79 μΩ cm at 77 K, where that formula errs high. Half of the resistivity at 77 K comes from phonons under 12.2 meV.", "The mean free path, weighted by the current, is 10.3 nm. A square wire 8 nm wide along c, the best of three directions at right angles, would have 20.6 μΩ cm, if its walls scatter every electron diffusely. Wires in other directions may differ: in our two tests on cubic metals, they gave up to 7% more in NiAl, and about twice as much in ReO₃.", "By Drude's formula, the resistivity is scaled from the plasma energy on the Fermi surface's mesh to the converged one. The mean free path isn't scaled, and its change with the mesh isn't given. With an eighth of the points on the mesh for the Fermi surface, the resistivity comes out 9% lower, and changes by up to 16% along single directions, and the wire's differs by 18%. That is usually mostly the coarser mesh's own error, and no error bar. The full mesh's density of states is within 3% of the converged one. These numbers are from the run at 14, 27 and 82 Å. The phonons were calculated directly at none of the wavevectors that would double the primitive cell, so an instability there could be missed. Correcting the interpolated phonons on a finer mesh of k-points moves λ by an estimated 43%, so it is rougher than usual.", "The remaining notes are on the crystal's structure and ground state.", "Learned potentials relaxed some other structures of this formula and put them higher, and DFT didn't calculate them, so one may still be lower."]}, "run_times": {"this_property": ["r²SCAN single point (3 atoms, 225 k-points): 4 s on 4 vCPUs (Intel Xeon).", "r²SCAN relaxation, 2 runs (3 atoms): 10 s (896 k-points, 3 steps) and 15 s (4,704 k-points, 4 steps) on 4 vCPUs (Intel Xeon).", "r²SCAN DFPT electron–phonon coupling with its ground state, Boltzmann resistivity and Eliashberg equations (3 atoms, 360 k-points, 45-point q-mesh, 9,720-point fine k- and q-mesh): 3.6 min on 16 vCPUs (Intel Xeon).", "r²SCAN DFPT electron–phonon coupling with its ground state, Boltzmann resistivity and Eliashberg equations, stopped early after an imaginary phonon (3 atoms, 768 k-points, 96-point q-mesh): 31 s on 60 vCPUs (AMD EPYC).", "Together these used 90 vCPU-minutes."]}}